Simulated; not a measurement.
{"material": "β-AlIn₀.₂₅Ga₀.₇₅O₃/β-Al₀.₂₅Ga₁.₇₅O₃ on β-Ga₂O₃(010)", "family": "junctions of β-Ga₂O₃'s alloys", "design": {"substrate": "beta-Ga2O3", "face": "010", "first": "beta-AlIn0.25Ga0.75O3", "second": "beta-Al0.25Ga1.75O3"}, "junction": "β-AlIn₀.₂₅Ga₀.₇₅O₃/β-Al₀.₂₅Ga₁.₇₅O₃ on β-Ga₂O₃(010)", "structure": "β-gallia", "substrate": "β-Ga₂O₃", "face": "(010)", "method": {"program": "dft", "version": "0.2.0 for most permittivities and relaxations of superlattices", "settings": "PAW at 520 eV. Each layer is relaxed in r²SCAN as a strained bulk crystal. Its band edges are those of a dielectric-dependent hybrid, which is PBE0 with its share of exact exchange set once to the inverse of the layer's electronic permittivity in r²SCAN. r²SCAN adds the shifts from a finer k-mesh and from spin–orbit coupling. The potentials at the atoms of an r²SCAN superlattice line up the two layers, whose middles are held while the interfaces relax, and the barriers are the mean of its two interfaces'."}, "check_against_measurements": {"summary": "The barrier for electrons was compared with 10 measured junctions of β-(Al,Ga)₂O₃ on β-Ga₂O₃ (Bhuiyan et al., 2020, 2021 and 2023; Wakabayashi et al., 2018), each a valence offset from photoemission plus measured gaps, with up to 52% Al, which was rounded to eighths. Its mean error was 0.07 eV in a value and 0.12 eV in a change between two junctions, but nine of the ten come from one laboratory and are uncertain by 0.15 to 0.2 eV, and four are on (100), which isn't offered here since its calculated value depends by up to 0.2 eV on where the alloy's cell is cut. The barrier for holes, on which the type of alignment rests, failed its check, and the face's effect, alloys with In or more Al, other substrates and the gaps are unchecked.", "properties": {"barrier for electrons": {"bar": "met", "least_change_taken_as_resolved": "0.2 eV"}}, "failed": {"barrier for holes": "an error in a change of 0.133 eV, against a bar of 0.06 and 0.125 for predicting no change"}}, "warnings": "An alloy is one small ordered cell, the interfaces are undoped, and the atoms don't vibrate. Whether a layer could be grown, or would relax its strain, separate or take another structure, is untested.", "definitions": "The barrier for electrons is the second layer's conduction edge less the first's, and that for holes is the first's valence edge less the second's. Of the four methods, the last is the result, and the only one that the check against measurements speaks of. The substrate only sets the lattice in the plane. Strain is positive under tension, against a lattice that in an alloy is interpolated linearly between calculated ones.", "barriers_from_the_first_layer_into_the_second_eV": {"r²SCAN": {"electrons": -0.336, "holes": 0.049}, "HSE06": {"electrons": -0.28, "holes": 0.026}, "dielectric-dependent hybrid": {"electrons": -0.361, "holes": -0.133}, "that hybrid with spin–orbit coupling": {"electrons": -0.361, "holes": -0.132}}, "calculated_alignment": "straddling (type I)", "layers": [{"material": "β-AlIn₀.₂₅Ga₀.₇₅O₃", "is_an_ordered_model_of_an_alloy": true, "strains_along_the_cell_vectors_in_the_plane_percent": [0.73, 0.34], "principal_strains_in_the_plane_percent": [0.07, 0.84], "strain_along_the_growth_percent": -0.52, "mean_bonds_A": {"In–O": 2.131, "Al–O": 1.952, "Ga–O in tetrahedra": 1.841, "Al–O in tetrahedra": 1.796}, "electronic_permittivity_r2scan": 3.4, "share_of_exact_exchange": 0.294, "orbitals_of_the_edges_r2scan": {"valence": {"O 2p": 0.98, "Al 3p": 0.007}, "conduction": {"O 2s": 0.285, "O 2p": 0.092, "In 5s": 0.166, "Al 3s": 0.137, "Al 3p": 0.008, "Ga 4s": 0.296, "Ga 4p": 0.013}}, "gap_eV": {"r²SCAN": 3.441, "HSE06": 4.546, "dielectric-dependent hybrid": 5.732, "that hybrid with spin–orbit coupling": 5.733}, "structure_before_relaxing_A": {"symbols": ["O", "O", "O", "O", "O", "O", "O", "O", "O", "O", "O", "O", "In", "Al", "Al", "Al", "Ga", "Al", "Ga", "Ga"], "cell": [[5.809, 0.0, 0.0], [-2.925066, 11.899769, 0.0], [0.0, 0.0, 3.012804]], "positions": [[0.156354, 1.963462, 0.0], [2.764431, 2.05866, 0.0], [0.04208, 5.902285, 0.0], [2.841854, 5.997484, 0.0], [0.119503, 9.841109, 0.0], [2.72758, 9.936307, 0.0], [4.304387, 0.047599, 1.506402], [1.582036, 3.891225, 1.506402], [4.190113, 3.986423, 1.506402], [-1.306179, 7.913346, 1.506402], [1.301898, 8.008545, 1.506402], [-1.420453, 11.85217, 1.506402], [2.990452, 4.045922, 0.0], [-0.106518, 7.853848, 0.0], [1.356015, 1.903963, 1.506402], [1.527919, 9.995806, 1.506402], [4.354899, 1.070979, 0.0], [-1.470965, 10.82879, 0.0], [-0.008432, 4.878905, 1.506402], [2.892366, 7.020864, 1.506402]]}, "structure_after_relaxing_A": {"symbols": ["O", "O", "O", "O", "O", "O", "O", "O", "O", "O", "O", "O", "In", "Al", "Al", "Al", "Ga", "Al", "Ga", "Ga"], "cell": [[5.809, 0.0, 0.0], [-2.925066, 11.899769, 0.0], [0.0, 0.0, 3.005435]], "positions": [[0.178785, 1.755214, -0.0], [2.671347, 1.874483, 0.0], [0.100165, 6.05882, -0.0], [2.87577, 6.191707, -0.0], [0.088729, 9.864299, 0.0], [2.702485, 9.982857, 0.0], [4.273405, -0.05353, 1.502718], [1.440109, 3.761839, 1.502718], [4.373211, 3.946846, 1.502718], [-1.20286, 7.980113, 1.502718], [1.291338, 8.136985, 1.502718], [-1.465114, 11.731685, 1.502718], [2.954364, 4.066224, 0.0], [-0.051966, 7.949889, -0.0], [1.311528, 1.721195, 1.502718], [1.49962, 10.028781, 1.502718], [4.322254, 0.987859, 0.0], [-1.497701, 10.780213, 0.0], [0.039388, 4.991616, 1.502718], [2.934486, 7.240595, 1.502718]]}}, {"material": "β-Al₀.₂₅Ga₁.₇₅O₃", "is_an_ordered_model_of_an_alloy": true, "strains_along_the_cell_vectors_in_the_plane_percent": [0.41, 0.46], "principal_strains_in_the_plane_percent": [0.41, 0.48], "strain_along_the_growth_percent": -0.43, "mean_bonds_A": {"Al–O": 1.945, "Ga–O": 1.997, "Ga–O in tetrahedra": 1.846}, "electronic_permittivity_r2scan": 3.67, "share_of_exact_exchange": 0.272, "orbitals_of_the_edges_r2scan": {"valence": {"O 2p": 0.985, "Ga 4p": 0.006, "Ga 3d": 0.006}, "conduction": {"O 2s": 0.312, "O 2p": 0.026, "Al 3s": 0.039, "Ga 4s": 0.607, "Ga 4p": 0.015}}, "gap_eV": {"r²SCAN": 3.154, "HSE06": 4.292, "dielectric-dependent hybrid": 5.239, "that hybrid with spin–orbit coupling": 5.24}, "structure_before_relaxing_A": {"symbols": ["O", "O", "O", "O", "O", "O", "O", "O", "O", "O", "O", "O", "Al", "Ga", "Ga", "Ga", "Ga", "Ga", "Ga", "Ga"], "cell": [[5.809, 0.0, 0.0], [-2.925066, 11.899769, 0.0], [0.0, 0.0, 3.014985]], "positions": [[0.156354, 1.963462, 0.0], [2.764431, 2.05866, 0.0], [0.04208, 5.902285, 0.0], [2.841854, 5.997484, 0.0], [0.119503, 9.841109, 0.0], [2.72758, 9.936307, 0.0], [4.304387, 0.047599, 1.507493], [1.582036, 3.891225, 1.507493], [4.190113, 3.986423, 1.507493], [-1.306179, 7.913346, 1.507493], [1.301898, 8.008545, 1.507493], [-1.420453, 11.85217, 1.507493], [2.990452, 4.045922, 0.0], [-0.106518, 7.853848, 0.0], [1.356015, 1.903963, 1.507493], [1.527919, 9.995806, 1.507493], [4.354899, 1.070979, 0.0], [-1.470965, 10.82879, 0.0], [-0.008432, 4.878905, 1.507493], [2.892366, 7.020864, 1.507493]]}, "structure_after_relaxing_A": {"symbols": ["O", "O", "O", "O", "O", "O", "O", "O", "O", "O", "O", "O", "Al", "Ga", "Ga", "Ga", "Ga", "Ga", "Ga", "Ga"], "cell": [[5.809, 0.0, 0.0], [-2.925066, 11.899769, 0.0], [0.0, 0.0, 3.009877]], "positions": [[0.160487, 1.993425, 0.0], [2.79136, 2.129432, 0.0], [0.03143, 5.880489, 0.0], [2.842587, 5.92308, 0.0], [0.115785, 9.829417, 0.0], [2.735962, 9.956781, 0.0], [4.311138, 0.058715, 1.504938], [1.615019, 3.909708, 1.504938], [4.132336, 4.01775, 1.504938], [-1.324289, 7.877501, 1.504938], [1.308981, 7.993755, 1.504938], [-1.411767, 11.883042, 1.504938], [2.973799, 4.062206, 0.0], [-0.103024, 7.811971, 0.0], [1.385064, 1.917858, 1.504938], [1.520453, 10.008525, 1.504938], [4.359147, 1.108296, 0.0], [-1.46156, 10.830242, 0.0], [-0.025392, 4.829126, 1.504938], [2.881826, 6.976373, 1.504938]]}}], "superlattice": {"thicknesses_A": {"β-Al₀.₂₅Ga₁.₇₅O₃": 10.5, "β-AlIn₀.₂₅Ga₀.₇₅O₃": 10.5}, "atoms_held": [2, 5, 9, 12, 16, 19, 22, 25, 29, 32, 36, 39, 44, 47, 50, 53, 58, 61, 64, 67, 71, 74, 78, 81, 85, 88, 93, 96, 100, 103, 107, 110, 113, 116, 121, 124, 127, 130, 135, 138], "structure_before_relaxing_A": {"symbols": ["O", "O", "O", "O", "O", "O", "O", "O", "O", "O", "O", "O", "O", "O", "O", "O", "O", "O", "O", "O", "O", "O", "O", "O", "O", "O", "O", "O", "O", "O", "O", "O", "O", "O", "O", "O", "O", "O", "O", "O", "O", "O", "Al", "Al", "Al", "Al", "Ga", "Ga", "Ga", "Ga", "Ga", "Ga", "Ga", "Ga", "Ga", "Ga", "Ga", "Ga", "Ga", "Ga", "Ga", "Ga", "Ga", "Ga", "Ga", "Ga", "Ga", "Ga", "Ga", "Ga", "O", "O", "O", "O", "O", "O", "O", "O", "O", "O", "O", "O", "O", "O", "O", "O", "O", "O", "O", "O", "O", "O", "O", "O", "O", "O", "O", "O", "O", "O", "O", "O", "O", "O", "O", "O", "O", "O", "O", "O", "O", "O", "In", "In", "In", "Al", "Al", "Al", "Al", "Al", "Al", "Al", "Al", "Al", "Al", "Al", "Ga", "Ga", "Ga", "Al", "Al", "Al", "Al", "Ga", "Ga", "Ga", "Ga", "Ga", "Ga", "Ga"], "cell": [[5.809, 0.0, 0.0], [-2.925066, 11.899769, 0.0], [0.0, 0.0, 21.053592]], "positions": [[0.160487, 1.993425, 0.0], [0.160487, 1.993425, 3.009877], [0.160487, 1.993425, 6.019754], [0.160487, 1.993425, 9.029631], [2.79136, 2.129432, 3.009877], [2.79136, 2.129432, 6.019754], [2.79136, 2.129432, 9.029631], [0.03143, 5.880489, 0.0], [0.03143, 5.880489, 3.009877], [0.03143, 5.880489, 6.019754], [0.03143, 5.880489, 9.029631], [2.842587, 5.92308, 3.009877], [2.842587, 5.92308, 6.019754], [2.842587, 5.92308, 9.029631], [0.115785, 9.829417, 0.0], [0.115785, 9.829417, 3.009877], [0.115785, 9.829417, 6.019754], [0.115785, 9.829417, 9.029631], [2.735962, 9.956781, 3.009877], [2.735962, 9.956781, 6.019754], [2.735962, 9.956781, 9.029631], [4.311138, 0.058715, 1.504938], [4.311138, 0.058715, 4.514815], [4.311138, 0.058715, 7.524692], [1.615019, 3.909708, 1.504938], [1.615019, 3.909708, 4.514815], [1.615019, 3.909708, 7.524692], [1.615019, 3.909708, 10.534569], [4.132336, 4.01775, 1.504938], [4.132336, 4.01775, 4.514815], [4.132336, 4.01775, 7.524692], [-1.324289, 7.877501, 1.504938], [-1.324289, 7.877501, 4.514815], [-1.324289, 7.877501, 7.524692], [-1.324289, 7.877501, 10.534569], [1.308981, 7.993755, 1.504938], [1.308981, 7.993755, 4.514815], [1.308981, 7.993755, 7.524692], [-1.411767, 11.883042, 1.504938], [-1.411767, 11.883042, 4.514815], [-1.411767, 11.883042, 7.524692], [-1.411767, 11.883042, 10.534569], [2.973799, 4.062206, 0.0], [2.973799, 4.062206, 3.009877], [2.973799, 4.062206, 6.019754], [2.973799, 4.062206, 9.029631], [-0.103024, 7.811971, 3.009877], [-0.103024, 7.811971, 6.019754], [-0.103024, 7.811971, 9.029631], [1.385064, 1.917858, 1.504938], [1.385064, 1.917858, 4.514815], [1.385064, 1.917858, 7.524692], [1.520453, 10.008525, 1.504938], [1.520453, 10.008525, 4.514815], [1.520453, 10.008525, 7.524692], [1.520453, 10.008525, 10.534569], [4.359147, 1.108296, 0.0], [4.359147, 1.108296, 3.009877], [4.359147, 1.108296, 6.019754], [4.359147, 1.108296, 9.029631], [-1.46156, 10.830242, 3.009877], [-1.46156, 10.830242, 6.019754], [-1.46156, 10.830242, 9.029631], [-0.025392, 4.829126, 1.504938], [-0.025392, 4.829126, 4.514815], [-0.025392, 4.829126, 7.524692], [2.881826, 6.976373, 1.504938], [2.881826, 6.976373, 4.514815], [2.881826, 6.976373, 7.524692], [2.881826, 6.976373, 10.534569], [0.178785, 1.755214, 12.037287], [0.178785, 1.755214, 15.042722], [0.178785, 1.755214, 18.048157], [2.671347, 1.874483, 12.037287], [2.671347, 1.874483, 15.042722], [2.671347, 1.874483, 18.048157], [2.671347, 1.874483, -0.0], [0.100165, 6.05882, 12.037287], [0.100165, 6.05882, 15.042722], [0.100165, 6.05882, 18.048157], [2.87577, 6.191707, 12.037287], [2.87577, 6.191707, 15.042722], [2.87577, 6.191707, 18.048157], [2.87577, 6.191707, -0.0], [0.088729, 9.864299, 12.037287], [0.088729, 9.864299, 15.042722], [0.088729, 9.864299, 18.048157], [2.702485, 9.982857, 12.037287], [2.702485, 9.982857, 15.042722], [2.702485, 9.982857, 18.048157], [2.702485, 9.982857, -0.0], [1.348339, 11.846239, 10.53457], [1.348339, 11.846239, 13.540005], [1.348339, 11.846239, 16.54544], [1.348339, 11.846239, 19.550875], [1.440109, 3.761839, 13.540005], [1.440109, 3.761839, 16.54544], [1.440109, 3.761839, 19.550875], [4.373211, 3.946846, 10.53457], [4.373211, 3.946846, 13.540005], [4.373211, 3.946846, 16.54544], [4.373211, 3.946846, 19.550875], [-1.20286, 7.980113, 13.540005], [-1.20286, 7.980113, 16.54544], [-1.20286, 7.980113, 19.550875], [1.291338, 8.136985, 10.53457], [1.291338, 8.136985, 13.540005], [1.291338, 8.136985, 16.54544], [1.291338, 8.136985, 19.550875], [-1.465114, 11.731685, 13.540005], [-1.465114, 11.731685, 16.54544], [-1.465114, 11.731685, 19.550875], [2.954364, 4.066224, 12.037287], [2.954364, 4.066224, 15.042722], [2.954364, 4.066224, 18.048157], [-0.051966, 7.949889, 12.037287], [-0.051966, 7.949889, 15.042722], [-0.051966, 7.949889, 18.048157], [-0.051966, 7.949889, -0.0], [1.311528, 1.721195, 10.53457], [1.311528, 1.721195, 13.540005], [1.311528, 1.721195, 16.54544], [1.311528, 1.721195, 19.550875], [1.49962, 10.028781, 13.540005], [1.49962, 10.028781, 16.54544], [1.49962, 10.028781, 19.550875], [4.322254, 0.987859, 12.037287], [4.322254, 0.987859, 15.042722], [4.322254, 0.987859, 18.048157], [-1.497701, 10.780213, 12.037287], [-1.497701, 10.780213, 15.042722], [-1.497701, 10.780213, 18.048157], [-1.497701, 10.780213, -0.0], [0.039388, 4.991616, 10.53457], [0.039388, 4.991616, 13.540005], [0.039388, 4.991616, 16.54544], [0.039388, 4.991616, 19.550875], [2.934486, 7.240595, 13.540005], [2.934486, 7.240595, 16.54544], [2.934486, 7.240595, 19.550875]]}, "structure_after_relaxing_A": {"symbols": ["O", "O", "O", "O", "O", "O", "O", "O", "O", "O", "O", "O", "O", "O", "O", "O", "O", "O", "O", "O", "O", "O", "O", "O", "O", "O", "O", "O", "O", "O", "O", "O", "O", "O", "O", "O", "O", "O", "O", "O", "O", "O", "Al", "Al", "Al", "Al", "Ga", "Ga", "Ga", "Ga", "Ga", "Ga", "Ga", "Ga", "Ga", "Ga", "Ga", "Ga", "Ga", "Ga", "Ga", "Ga", "Ga", "Ga", "Ga", "Ga", "Ga", "Ga", "Ga", "Ga", "O", "O", "O", "O", "O", "O", "O", "O", "O", "O", "O", "O", "O", "O", "O", "O", "O", "O", "O", "O", "O", "O", "O", "O", "O", "O", "O", "O", "O", "O", "O", "O", "O", "O", "O", "O", "O", "O", "O", "O", "O", "O", "In", "In", "In", "Al", "Al", "Al", "Al", "Al", "Al", "Al", "Al", "Al", "Al", "Al", "Ga", "Ga", "Ga", "Al", "Al", "Al", "Al", "Ga", "Ga", "Ga", "Ga", "Ga", "Ga", "Ga"], "cell": [[5.809, 0.0, 0.0], [-2.925066, 11.899769, 0.0], [0.0, 0.0, 21.053592]], "positions": [[0.186607, 1.858801, -0.068707], [0.17368, 1.956148, 2.985502], [0.160487, 1.993425, 6.019754], [0.202803, 1.871406, 9.089934], [2.785577, 2.121386, 2.990942], [2.79136, 2.129432, 6.019754], [2.76483, 2.081229, 9.069393], [0.057607, 6.008561, 0.03138], [0.03266, 5.897251, 3.014604], [0.03143, 5.880489, 6.019754], [0.059833, 5.944151, 8.99584], [2.837946, 5.939704, 2.993693], [2.842587, 5.92308, 6.019754], [2.841338, 5.948966, 9.054674], [0.061231, 9.827066, -0.041066], [0.113461, 9.82622, 3.005288], [0.115785, 9.829417, 6.019754], [0.11602, 9.841609, 9.021724], [2.73118, 9.955501, 2.993136], [2.735962, 9.956781, 6.019754], [2.73831, 9.933694, 9.048779], [4.292178, 0.048234, 1.505627], [4.311138, 0.058715, 4.514815], [4.316541, 0.05933, 7.520847], [1.59687, 3.901037, 1.497859], [1.615019, 3.909708, 4.514815], [1.606604, 3.90029, 7.523615], [1.52814, 3.810861, 10.396382], [4.132759, 4.03336, 1.533136], [4.132336, 4.01775, 4.514815], [4.131416, 4.014808, 7.49619], [-1.302196, 7.888287, 1.442315], [-1.324289, 7.877501, 4.514815], [-1.332663, 7.88538, 7.522525], [-1.27221, 7.927771, 10.582834], [1.298556, 8.021211, 1.435078], [1.308981, 7.993755, 4.514815], [1.309552, 8.00471, 7.523919], [-1.422876, 11.802188, 1.419826], [-1.411767, 11.883042, 4.514815], [-1.409292, 11.863943, 7.535515], [-1.44069, 11.826178, 10.611626], [2.949117, 4.051359, 0.066078], [2.966875, 4.063337, 3.016097], [2.973799, 4.062206, 6.019754], [2.952268, 4.043735, 8.963152], [-0.115764, 7.832394, 2.991842], [-0.103024, 7.811971, 6.019754], [-0.109312, 7.862859, 9.029246], [1.37438, 1.860211, 1.463321], [1.385064, 1.917858, 4.514815], [1.374553, 1.887458, 7.546062], [1.530212, 10.015922, 1.46186], [1.520453, 10.008525, 4.514815], [1.524596, 10.014165, 7.531294], [1.526443, 10.019776, 10.572674], [4.343322, 1.065896, -0.021272], [4.354927, 1.100257, 3.005065], [4.359147, 1.108296, 6.019754], [4.352599, 1.097075, 9.035345], [-1.463606, 10.834726, 2.987225], [-1.46156, 10.830242, 6.019754], [-1.468678, 10.834177, 9.063094], [-0.02961, 4.876069, 1.490035], [-0.025392, 4.829126, 4.514815], [-0.031594, 4.843772, 7.52718], [2.886474, 7.001657, 1.486866], [2.881826, 6.976373, 4.514815], [2.875377, 6.982341, 7.525081], [2.902895, 7.095133, 10.510105], [0.186214, 1.841155, 12.042799], [0.178785, 1.755214, 15.042722], [0.178371, 1.801746, 18.052077], [2.689063, 1.907513, 12.045694], [2.671347, 1.874483, 15.042722], [2.682895, 1.892483, 18.044553], [2.762766, 2.074523, -0.048246], [0.057629, 5.985216, 12.00291], [0.100165, 6.05882, 15.042722], [0.06545, 6.003975, 18.08493], [2.848845, 6.153242, 12.071637], [2.87577, 6.191707, 15.042722], [2.854566, 6.170241, 18.024609], [2.831087, 5.951553, -0.029094], [0.067987, 9.846233, 12.072869], [0.088729, 9.864299, 15.042722], [0.078742, 9.849087, 18.07034], [2.737804, 9.997236, 12.111784], [2.702485, 9.982857, 15.042722], [2.696415, 10.004282, 18.043115], [2.730208, 10.002993, -0.080143], [1.360339, 11.921962, 10.517243], [1.351305, 11.855884, 13.53071], [1.348339, 11.846239, 16.54544], [1.341096, 11.8608, 19.566003], [1.460144, 3.765959, 13.521922], [1.440109, 3.761839, 16.54544], [1.52007, 3.814598, 19.683142], [4.243516, 3.987175, 10.306304], [4.368937, 3.935046, 13.516682], [4.373211, 3.946846, 16.54544], [4.24252, 4.005289, 19.771252], [-1.199968, 7.953236, 13.546189], [-1.20286, 7.980113, 16.54544], [-1.238312, 7.909416, 19.5568], [1.289585, 8.04457, 10.591477], [1.285821, 8.126151, 13.545664], [1.291338, 8.136985, 16.54544], [1.291642, 8.091494, 19.551804], [-1.455839, 11.763609, 13.560773], [-1.465114, 11.731685, 16.54544], [-1.440908, 11.785929, 19.533151], [2.985362, 4.068057, 11.972844], [2.954364, 4.066224, 15.042722], [2.978122, 4.06826, 18.103769], [-0.06727, 7.900166, 12.043783], [-0.051966, 7.949889, 15.042722], [-0.067898, 7.912345, 18.066251], [-0.081635, 7.883869, -0.007789], [1.360522, 1.817373, 10.559435], [1.323169, 1.756725, 13.552734], [1.311528, 1.721195, 16.54544], [1.356367, 1.79303, 19.533552], [1.49404, 10.026191, 13.558051], [1.49962, 10.028781, 16.54544], [1.490688, 10.013291, 19.530198], [4.348364, 1.023776, 12.045197], [4.322254, 0.987859, 15.042722], [4.335665, 0.986701, 18.052669], [-1.478041, 10.808782, 12.072245], [-1.497701, 10.780213, 15.042722], [-1.497506, 10.790478, 18.051785], [-1.480792, 10.799177, -0.046931], [0.010085, 4.899964, 10.494994], [0.044272, 4.974398, 13.542991], [0.039388, 4.991616, 16.54544], [0.011176, 4.926464, 19.604336], [2.93013, 7.234878, 13.541494], [2.934486, 7.240595, 16.54544], [2.909123, 7.120375, 19.586671]]}}, "run_times": ["r²SCAN relaxation of a strained layer in the DFT code (20 atoms): 32 s on 16 vCPUs (AMD EPYC).", "r²SCAN bands and permittivity of a strained layer in the DFT code (20 atoms): 92 s on 16 vCPUs (AMD EPYC).", "r²SCAN, HSE06, dielectric-dependent hybrid and spin–orbit levels of a strained layer in the DFT code (20 atoms): 115 s on 16 vCPUs (Intel Xeon).", "r²SCAN relaxation of a strained layer in the DFT code (20 atoms): 64 s on 16 vCPUs (AMD EPYC).", "r²SCAN bands and permittivity of a strained layer in the DFT code (20 atoms): 416 s on 16 vCPUs (AMD EPYC).", "r²SCAN, HSE06, dielectric-dependent hybrid and spin–orbit levels of a strained layer in the DFT code (20 atoms): 196 s on 16 vCPUs (Intel Xeon).", "r²SCAN relaxation of the superlattice (140 atoms): 84 s on 16 vCPUs (AMD EPYC)."]}